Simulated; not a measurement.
{"formula": "Ni5PtZn6", "space_group": "Cmmm", "property": "relaxed structure and formation energy", "method": {"name": "r²SCAN", "program": "dft", "known_error": "On alloys and other crystals with few anions or none in our tests, it missed measured formation enthalpies by 0.05 eV per atom and volumes by 1.5% on average. Its competing phases and elements may have used any of our builds. Put on one zero, their energies agreed within 0.13 meV per atom in nine of ten, but about one magnetic run in fifty ended in another state."}, "notes": ["A learned potential took the relaxation's first steps, and DFT finished it. No distortion of lower symmetry was looked for, except any that an order of spins or orbitals brings, so the crystal may be unstable against one.", "The values with spin–orbit coupling rest on a further run, with no atom moved. All the others leave it out.", "The hull is built from a list of measured and predicted phases of these elements, in the same method. Most of those were relaxed by a learned potential and then loosely by DFT, which in a few left the potential's cell as it was.", "In our tests the cohesive energies of 22 transition metals missed by 0.4 eV per atom on average, and a compound carries its elements' errors in proportion.", "The states at the Fermi level are averaged over about 0.1 eV.", "A label such as Ni1 counts that element's sites, in the structure's order.", "The formation energy is relative to ferromagnetic fcc Ni, fcc Pt and hcp Zn.", "Our list of phases has no other structure of this formula, so none was compared."], "values": {"formation_energy_eV_per_atom": -0.311, "energy_above_hull_meV_per_atom": 9, "cohesive_energy_eV_per_atom": 3.46, "band_gap_eV": 0.0, "states_at_fermi_level_per_eV_per_atom": 0.26, "unenhanced_sommerfeld_coefficient_mJ_per_K2_per_mol_of_atoms": 0.62, "density_g_per_cm3": 10.12, "volume_Å3_per_atom": 12.05, "magnetic_order": "none", "formation_energy_with_spin_orbit_eV_per_atom": -0.307, "band_gap_with_spin_orbit_eV": 0.0, "states_at_fermi_level_with_spin_orbit_per_eV_per_atom": 0.27, "dimensions_of_bonding": 3, "is_polar": false, "nearest_neighbours_Å": {"Ni–Zn": 2.46, "Pt–Zn": 2.57}, "neighbours": {"Ni1": "8 Zn (4 at 2.47 and 4 at 2.53 Å) and 4 Ni at 2.72 Å [cuboctahedron]", "Ni2": "8 Zn (2 at 2.46, 2 at 2.47 and 4 at 2.49 Å) and 4 Ni (2 at 2.71 and 2 at 2.72 Å) [cuboctahedron]", "Ni3": "8 Zn (2 at 2.49, 4 at 2.54 and 2 at 2.60 Å), 2 Ni at 2.68 Å and 2 Pt at 2.74 Å [cuboctahedron]", "Pt": "8 Zn (4 at 2.57 and 4 at 2.58 Å) and 4 Ni at 2.74 Å [cuboctahedron]", "Zn1": "6 Ni (4 at 2.47 and 2 at 2.60 Å), 2 Pt at 2.57 Å and 4 Zn at 2.75 Å", "Zn2": "7 Ni at 2.46 to 2.54 Å, 1 Pt at 2.58 Å and 4 Zn (2 at 2.67 and 2 at 2.75 Å) [cuboctahedron]"}, "shortest_distances_of_other_pairs_Å": {"Pt–Pt": 3.85}, "lowest_mixture_of_other_formulas": [{"formula": "NiZn", "space_group": "P4/mmm", "share_of_atoms": 0.667, "formation_energy_eV_per_atom": -0.254, "structure_is_from": "the Materials Project"}, {"formula": "NiPtZn2", "space_group": "I4/mmm", "share_of_atoms": 0.333, "formation_energy_eV_per_atom": -0.454, "structure_is_from": "OQMD"}], "energy_above_that_mixture_meV_per_atom": 9}, "structure": {"cell": {"a": 3.845, "b": 11.554, "c": 6.509}, "sites": [["Ni", "2a", 0, 0, 0], ["Ni", "4i", 0, 0.3329, 0], ["Ni", "4j", 0, 0.3308, 0.5], ["Pt", "2d", 0, 0, 0.5], ["Zn", "4l", 0, 0.5, 0.2377], ["Zn", "8n", 0, 0.1701, 0.2443]], "relaxed_in": "r²SCAN", "before_relaxation": {"source": "a calculated one from the Alexandria database", "space_group": "Cmmm", "cell": {"a": 3.868, "b": 11.643, "c": 6.707}, "sites": [["Ni", "2a", 0, 0, 0], ["Ni", "4i", 0, 0.3328, 0], ["Ni", "4j", 0, 0.3303, 0.5], ["Pt", "2d", 0, 0, 0.5], ["Zn", "4l", 0, 0.5, 0.2384], ["Zn", "8n", 0, 0.1697, 0.2445]]}}, "notes_on_the_results": {"notes": ["The relaxed crystal is itself among the listed phases, one from Alexandria.", "No lower state came from starting with parallel spins."]}, "run_times": {"relaxation_and_ground_state": ["The learned potential PET-OMat, first guess at the structure, which DFT may not use (12 atoms): 10 s on 4 vCPUs (AMD EPYC).", "r²SCAN single point, 5 runs (12 atoms): from 8 s (216 k-points, light settings) to 35 s (600 k-points) on 4 vCPUs (AMD EPYC), summing to 99 s.", "r²SCAN relaxation (12 atoms, 240 k-points, 5 steps): 13 s on 16 vCPUs (AMD EPYC).", "r²SCAN single point with band energies (12 atoms, 288 k-points, bands at 244 k-points): 17 s on 16 vCPUs (AMD EPYC).", "r²SCAN single point with density of states (12 atoms, 144 k-points, 1,152-point k-mesh for the density of states): 11 s on 16 vCPUs (AMD EPYC).", "r²SCAN+SOC single point with density of states (12 atoms, 144 k-points, 1,152-point k-mesh for the density of states): 50 s on 16 vCPUs (AMD EPYC).", "Together these used 32 vCPU-minutes."]}}